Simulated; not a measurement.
{"formula": "Sr2Au4Zn3Ge", "space_group": "P-4m2", "property": "Bader charges", "method": {"name": "r²SCAN, with Bader's analysis of the density", "program": "our DFT code", "known_error": "In our tests on over 100 crystals, our DFT code's and VASP's mean charges of an element differed by 0.01 e in the median, and by about 0.3 e at most, in perchlorates, where our DFT code's match a calculation with all the electrons."}, "notes": ["Sites are numbered by element in the order of the structure's list, and are given only where an element's atoms differ by 0.05 e or more.", "A Bader charge is not an oxidation state: in a salt it's usually smaller, and in an alloy it also counts how the atoms share the space.", "Our own script averages the atoms' charges, and gives any maximum of the density on a bond between two like atoms of a non-metal or metalloid to those atoms.", "Electrons between the atoms, as in an electride, count as an atom's unless the density has a maximum there.", "The values leave out spin–orbit coupling."], "structure": {"cell": {"a": 4.573, "c": 10.165}, "sites": [["Sr", "2g", 0, 0.5, 0.2493], ["Au", "1a", 0, 0, 0], ["Au", "1b", 0.5, 0.5, 0], ["Au", "2g", 0, 0.5, 0.6259], ["Zn", "1c", 0.5, 0.5, 0.5], ["Zn", "2g", 0, 0.5, 0.877], ["Ge", "1d", 0, 0, 0.5]], "relaxed_in": "r²SCAN", "starting_structure": "a calculated one from the Alexandria database"}, "values": {"mean_charges_e": {"Sr": 1.46, "Au": -0.97, "Zn": 0.31, "Ge": 0.03}, "charges_of_unlike_sites_e": {"Au1": -0.82, "Au2": -0.83, "Au3": -1.12}, "mean_basin_volumes_Å3": {"Sr": 19.0, "Au": 27.1, "Zn": 15.5, "Ge": 19.7}}, "ground_state": {"method": "r²SCAN", "program": "our DFT code", "energy_above_hull_meV_per_atom": 34, "magnetic_order": "none"}, "run_times": {"this_property": ["Our DFT code, r²SCAN single point with Bader charges (10 atoms, 432 k-points): 45 s on 4 vCPUs (AMD EPYC)."]}}